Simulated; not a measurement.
{"formula": "MgZn7Se8", "space_group": "F-43m", "property": "band gap under pressure", "method": {"name": "r²SCAN, from cells of slightly less and more volume with the shape and atoms relaxed, at 0 K", "program": "dft", "known_error": "In our tests of r²SCAN on nine mostly stiff crystals without moments, the gap's dE/d ln V was on average 1.0 eV from the measured one and its dE/dP 7 meV per GPa, though a soft crystal's error per GPa can be many times that."}, "notes": ["The remaining notes are on the crystal's structure and ground state.", "The gap in r²SCAN is typically 20 to 30% too narrow, by our tests."], "values": {"gap_slope_with_pressure_meV_per_GPa": 66.7, "gap_slope_with_log_volume_eV": -4.19, "least_direct_gap_slope_with_log_volume_eV": null, "hydrostatic_bulk_modulus_GPa": 62.9}, "structure": {"cell": {"a": 11.402}, "sites": [["Mg", "4a", 0, 0, 0], ["Zn", "4b", 0.5, 0.5, 0.5], ["Zn", "24g", 0, 0.25, 0.25], ["Se", "16e", 0.128, 0.128, 0.128], ["Se", "16e", 0.6251, 0.6251, 0.6251]], "relaxed_in": "r²SCAN", "starting_structure": "an ordered model of a disordered alloy, made by putting other elements into a structure from the Materials Project or the Crystallography Open Database and relaxing it with the learned potential PET-OMat"}, "ground_state": {"method": "r²SCAN", "program": "dft", "energy_above_hull_meV_per_atom": 9, "band_gap_eV": 1.95, "magnetic_order": "none"}, "notes_on_the_results": {"notes": ["With 2% less and more volume (steps of 0.02 in ln V), and the shape and atoms relaxed, the pressure changes by +1.31 and −1.20 GPa, which is a bulk modulus of 62.9 GPa.", "The r²SCAN gap changes by +85 meV when squeezed and by −83 meV when stretched, so dE/d ln V is −4.19 eV and dE/dP is 66.7 meV per GPa.", "The least direct gap is given no slope, since the cell folds the bands of a smaller one."]}, "run_times": {"this_property": ["r²SCAN relaxation in a fixed cell, 3 runs (16 atoms, 5×5×5 k-mesh): from 11 s to 15 s (both of those: 2 steps) on 16 vCPUs (AMD EPYC), summing to 40 s.", "r²SCAN single point with band energies, 3 runs (16 atoms, 3×3×3 k-mesh, bands at 8 k-points): 13 to 15 s each on 4 vCPUs (AMD EPYC), summing to 42 s.", "Together these used 13 vCPU-minutes."]}}